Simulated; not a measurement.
{"formula": "La4Ir7Ge6", "space_group": "Im-3m", "property": "relaxed structure and formation energy", "method": {"name": "r²SCAN", "program": "our DFT code", "known_error": "On alloys and other crystals with few anions or none in our tests, it missed measured formation enthalpies by 0.05 eV per atom and volumes by 1.5% on average. Its competing phases and elements may have used any of our builds. Put on one zero, their energies agreed within 0.13 meV per atom in nine of ten, but about one magnetic run in fifty ended in another state."}, "notes": ["A learned potential took the relaxation's first steps, and DFT finished it. No distortion of lower symmetry was looked for, except any that an order of spins or orbitals brings, so the crystal may be unstable against one.", "The values with spin–orbit coupling rest on a further run, with no atom moved. All the others leave it out. In our tests on six compounds, our DFT code and VASP differed by 0.01 eV per atom on average in the coupling's effect on the formation energy.", "The hull is built from a list of measured and predicted phases of these elements, in the same method. Most of those were relaxed by a learned potential and then loosely by DFT, which in a few left the potential's cell as it was.", "In our tests the cohesive energies of 22 transition metals missed by 0.4 eV per atom on average, and a compound carries its elements' errors in proportion.", "The states at the Fermi level are averaged over about 0.1 eV.", "A label such as Ir1 counts that element's sites, in the structure's order.", "The formation energy is relative to double hcp La, fcc Ir and diamond Ge.", "Our list of phases has no other structure of this formula, so none was compared."], "values": {"formation_energy_eV_per_atom": -0.81, "energy_above_hull_meV_per_atom": 77, "cohesive_energy_eV_per_atom": 6.04, "band_gap_eV": 0.0, "states_at_fermi_level_per_eV_per_atom": 0.43, "unenhanced_sommerfeld_coefficient_mJ_per_K2_per_mol_of_atoms": 1.02, "density_g_per_cm3": 12.15, "volume_Å3_per_atom": 18.79, "magnetic_order": "none", "formation_energy_with_spin_orbit_eV_per_atom": -0.793, "band_gap_with_spin_orbit_eV": 0.0, "states_at_fermi_level_with_spin_orbit_per_eV_per_atom": 0.42, "dimensions_of_bonding": 3, "is_polar": false, "nearest_neighbours_Å": {"Ir–Ge": 2.6, "La–Ir": 3.05}, "neighbours": {"La": "6 Ir at 3.05 Å and 6 Ge at 3.12 Å [distorted cuboctahedron]", "Ir1": "6 Ge at 2.84 Å [octahedron]", "Ir2": "4 Ge at 2.60 Å, 4 La at 3.05 Å and 4 Ir at 3.05 Å", "Ge": "5 Ir (4 at 2.60 and 1 at 2.84 Å), 1 Ge at 2.92 Å and 4 La at 3.12 Å"}, "lowest_mixture_of_other_formulas": [{"formula": "LaIr2Ge2", "space_group": "P4/nmm", "share_of_atoms": 0.441, "formation_energy_eV_per_atom": -0.869, "structure_is_from": "the Materials Project"}, {"formula": "La3Ir4Ge4", "space_group": "Immm", "share_of_atoms": 0.324, "formation_energy_eV_per_atom": -0.922, "structure_is_by_analogy": true}, {"formula": "LaIr2Ge", "space_group": "I4_1/amd", "share_of_atoms": 0.235, "formation_energy_eV_per_atom": -0.871, "structure_is_by_analogy": true}], "energy_above_that_mixture_meV_per_atom": 77}, "structure": {"cell": {"a": 8.613}, "sites": [["La", "8c", 0.25, 0.25, 0.25], ["Ir", "2a", 0, 0, 0], ["Ir", "12d", 0.25, 0, 0.5], ["Ge", "12e", 0.3302, 0, 0]], "relaxed_in": "r²SCAN", "before_relaxation": {"source": "a calculated one from the Alexandria database", "space_group": "Im-3m", "cell": {"a": 8.65}, "sites": [["La", "8c", 0.25, 0.25, 0.25], ["Ir", "2a", 0, 0, 0], ["Ir", "12d", 0.25, 0, 0.5], ["Ge", "12e", 0.3276, 0, 0]]}}, "notes_on_the_results": {"notes": ["The relaxed crystal is itself among the listed phases, one built by analogy with a form of Tb₄Ir₇Ge₆.", "No lower state came from starting with parallel spins."]}, "run_times": {"relaxation_and_ground_state": ["The learned potential PET-MAD, first guess at the structure, which DFT may not use (17 atoms): 10 s on 4 vCPUs (AMD EPYC).", "Our DFT code, r²SCAN single point, 5 runs (17 atoms): from 8 s (3×3×3 k-mesh, spin-polarised) to 35 s (7×7×7 k-mesh) on 4 vCPUs, summing to 2.0 min.", "Our DFT code, r²SCAN relaxation (17 atoms, 5×5×5 k-mesh, 5 steps): 5 s on 16 vCPUs (AMD EPYC).", "Our DFT code, r²SCAN single point with band energies (17 atoms, 6×6×6 k-mesh, bands at 47 k-points): 15 s on 16 vCPUs (Intel Xeon).", "Our DFT code, r²SCAN single point with density of states (17 atoms, 4×4×4 k-mesh, 8×8×8 k-mesh for the density of states): 12 s on 4 vCPUs (AMD EPYC).", "Our DFT code, r²SCAN+SOC single point with density of states (17 atoms, 4×4×4 k-mesh, 8×8×8 k-mesh for the density of states): 28 s on 16 vCPUs (Intel Xeon).", "Together these used 22 vCPU-minutes."]}}